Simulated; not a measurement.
{"formula": "Nb2PdSe6", "space_group": "C2/m", "property": "Bader charges", "method": {"name": "r²SCAN+rVV10, with Bader's analysis of the density", "program": "our DFT code", "known_error": "In our tests on over 100 crystals, our DFT code's and VASP's mean charges of an element differed by 0.01 e in the median, and by about 0.3 e at most, in perchlorates, where our DFT code's match a calculation with all the electrons."}, "notes": ["Sites are numbered by element in the order of the structure's list, and are given only where an element's atoms differ by 0.05 e or more.", "A Bader charge is not an oxidation state: in a salt it's usually smaller, and in an alloy it also counts how the atoms share the space.", "Our own script averages the atoms' charges, and gives any maximum of the density on a bond between two like atoms of a non-metal or metalloid to those atoms.", "Electrons between the atoms, as in an electride, count as an atom's unless the density has a maximum there."], "structure": {"cell": {"a": 12.599, "b": 3.386, "c": 10.472, "beta": 116.52}, "sites": [["Pd", "2a", 0, 0, 0], ["Nb", "4i", 0.3207, 0, 0.7111], ["Se", "4i", 0.0064, 0, 0.2382], ["Se", "4i", 0.2173, 0, 0.1249], ["Se", "4i", 0.3401, 0, 0.4604]], "relaxed_in": "r²SCAN+rVV10", "starting_structure": "a calculated one, made by putting other elements into a structure from the Materials Project or the Crystallography Open Database and relaxing it with the learned potential PET-OMat"}, "values": {"mean_charges_e": {"Pd": 0.11, "Nb": 1.67, "Se": -0.58}, "charges_of_unlike_sites_e": {"Se1": -0.53, "Se2": -0.54, "Se3": -0.66}, "mean_basin_volumes_Å3": {"Pd": 18.6, "Nb": 13.0, "Se": 25.9}}, "ground_state": {"method": "r²SCAN+rVV10", "program": "our DFT code", "energy_above_hull_meV_per_atom": 0, "magnetic_order": "none"}, "run_times": {"this_property": ["Our DFT code, r²SCAN+rVV10 single point with Bader charges (9 atoms, 432 k-points): 16 s on 16 vCPUs (AMD EPYC)."]}}